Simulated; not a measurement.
{"formula": "Ca2Al2SiO7", "space_group": "P-42_1m", "property": "electronic permittivity and Born charges", "method": {"name": "HSE06 perturbation theory, with the ions held, on the structure from r²SCAN", "program": "dft", "known_error": "In our tests of HSE06 on 19 crystals without moments, the electronic permittivity was typically 2% from the measured one, and at worst 35% too low."}, "notes": ["The indices and the reflectance, at normal incidence, hold well below the gap and above the vibrations, and the polarisability is by Clausius and Mossotti's relation. A single permittivity is a mean over directions, and the single index and the reflectance follow from the mean electronic permittivity. The principal indices are listed lowest first, and the birefringence is their spread.", "Tensors have x along a and y in the plane of a and b, and a Born tensor is that of the atom at its site's listed position, with a row for each direction of the field. An element's sites are numbered in the structure's order.", "The structure's stability wasn't tested in HSE06.", "The remaining notes are on the crystal's structure and ground state.", "A real form can lie above another if it is made at high pressure or temperature. DFT can also misrank two forms, as r²SCAN puts rutile above anatase, and hcp Co above bcc.", "The gap in r²SCAN is typically 20 to 30% too narrow, by our tests."], "structure": {"cell": {"a": 7.605, "c": 5.121}, "sites": [["Ca", "4e", 0.1555, 0.6555, 0.4847], ["Al", "4e", 0.3556, 0.8556, 0.0262], ["Si", "2a", 0, 0, 0], ["O", "2c", 0, 0.5, 0.822], ["O", "4e", 0.3549, 0.8549, 0.6915], ["O", "8f", 0.0932, 0.151, 0.8213]], "relaxed_in": "r²SCAN", "starting_structure": "a calculated one from the Alexandria database"}, "values": {"electronic_permittivity": 2.77, "refractive_index": 1.66, "principal_refractive_indices": [1.648, 1.671, 1.671], "birefringence": 0.023, "reflectance_below_the_gap": 0.062, "electronic_polarisability_Å3_per_formula_unit": 13.1, "electronic_permittivity_tensor": [[2.79, 0, 0], [0, 2.79, 0], [0, 0, 2.72]], "born_charges_e": [{"site": "Ca", "mean": 2.4, "tensor": [[2.39, 0.2, 0.02], [0.2, 2.39, 0.02], [-0.01, -0.01, 2.42]]}, {"site": "Al", "mean": 2.49, "tensor": [[2.52, -0.09, -0.03], [-0.09, 2.52, -0.03], [0.05, 0.05, 2.42]]}, {"site": "Si", "mean": 3.13, "tensor": [[3.41, 0, 0], [0, 3.41, 0], [0, 0, 2.56]]}, {"site": "O1", "mean": -1.89, "tensor": [[-1.88, 0.3, 0], [0.3, -1.88, 0], [0, 0, -1.9]]}, {"site": "O2", "mean": -1.9, "tensor": [[-1.84, -0.13, 0.01], [-0.13, -1.84, 0.01], [0.01, 0.01, -2.03]]}, {"site": "O3", "mean": -1.8, "tensor": [[-1.68, -0.29, 0.24], [-0.28, -2.15, 0.15], [0.22, 0.19, -1.57]]}]}, "measured": ["Measured: refractive index 1.669 (gehlenite, at 589 nm).", "Measured: size of the birefringence 0.011 (gehlenite, at 589 nm, approximate value).", "Measured: size of the birefringence 0.011 (gehlenite)."], "ground_state": {"method": "r²SCAN", "program": "dft", "energy_above_hull_meV_per_atom": 23, "magnetic_order": "none"}, "notes_on_the_results": {"notes": ["The remaining notes are on the crystal's structure and ground state.", "The crystal lies 23 meV per atom above another structure of this formula, one from the Materials Project in space group P2_1."]}, "run_times": {"this_property": ["HSE06 single point (24 atoms, 8 k-points): 20 s on 16 vCPUs (Intel Xeon).", "HSE06 DFPT permittivity and Born charges with their ground state (24 atoms, 8 k-points, further k-points of its own for the field's response): 64 s on 16 vCPUs (Intel Xeon).", "Together these used 22 vCPU-minutes."]}}